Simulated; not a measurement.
{"formula": "Co3Ga2Ge2", "space_group": "Immm", "property": "surface energy and work function", "of": {"face": "(0 1 1)", "termination": "Ga, with Co at 0.55 Å beneath it as cut"}, "method": {"name": "r²SCAN on a slab", "program": "dft", "known_error": "In our r²SCAN tests on four faces of Fe and Ni, work functions were 0.25 to 1.0 eV too low, and Fe's mean surface energy matched measurement; other magnets' are untested."}, "notes": ["The slab was started in the crystal's magnetic order, and no other was tried at the face.", "The surface stress is rough: in our test on one face of a metal, it went from 0.8 to 1.9 N/m with the mesh and the thickness.", "The moments are sizes, for each element's outermost atoms, however deep those lie. Each is within a sphere whose radius is about 0.4 of its atom's shortest bond, so a change in that bond at the face changes the value by that alone.", "The slab is bare and stoichiometric. A learned potential (PET-OMat) chose its cut and starting positions, from which r²SCAN relaxed it. A reconstruction may have been missed, and no other thickness was tried.", "The remaining notes are on the crystal's structure and ground state.", "r²SCAN puts the magnetic metals Cr, Fe and Co too low in energy beside many of their compounds, so one that has been made can seem unstable, most of all where that element is among its competing phases.", "r²SCAN can give a metal moments that are too large, or that the real one lacks, and can choose the wrong order."], "structure": {"cell": {"a": 3.947, "b": 4.059, "c": 11.35}, "sites": [["Co", "2a", 0, 0, 0], ["Co", "4i", 0, 0, 0.2396], ["Ga", "4j", 0.5, 0, 0.3833], ["Ge", "4j", 0.5, 0, 0.1244]], "relaxed_in": "r²SCAN", "starting_structure": "a calculated one from the Alexandria database", "slab": {"atoms": 21, "thickness_A": 11.5, "surface_cell": {"a": 3.95, "b": 6.34, "gamma": 71.9}}}, "values": {"surface_energy_J_per_m2": 1.31, "work_function_eV": 4.67, "tensile_surface_stress_averaged_over_directions_N_per_m": 3.1, "outer_atoms_move_out_from_slab_middle_A": {"Ga": -0.01}, "moment_within_spheres_of_topmost_atoms_μB": {"Co": 0.49}, "their_moment_within_spheres_in_the_crystal_μB": {"Co": 0.81}}, "ground_state": {"method": "r²SCAN", "program": "dft", "energy_above_hull_meV_per_atom": 57, "magnetic_order": "ferromagnetic"}, "notes_on_the_results": {"notes": ["The cut breaks 16.8 Co–Ga (2.42 to 2.46 Å), 16.8 Ga–Ge (2.83 Å), 8.4 Co–Co (2.84 Å), 8.4 Co–Ge (2.55 Å) and 4.2 Ga–Ga (2.65 Å) bonds per nm², for the two new faces together."]}, "run_times": {"this_property": ["The learned potential PET-OMat, first guess at the structure, which DFT may not use (7 atoms): 9 s on 4 vCPUs (AMD EPYC).", "The learned potential PET-OMat, screening and relaxations of candidate slabs, 3 runs (at most 96 atoms): from 37 s (1 face) to 3.9 min (13 faces) on 16 vCPUs, summing to 5.6 min.", "r²SCAN relaxation in a fixed cell, 4 runs (spin-polarised, cell with vacuum): from 42 s (14 atoms, 90 k-points, 4 steps) to 2.0 min (21 atoms, 81 k-points, 7 steps) on 16 vCPUs (AMD EPYC), summing to 5.9 min.", "r²SCAN single point, 8 runs (spin-polarised): from 43 s (7 atoms, 3,528 k-points) to 90 s (21 atoms, 196 k-points, cell with vacuum) on 16 vCPUs (AMD EPYC), summing to 9.4 min.", "Together these used 5.6 vCPU-hours.", "These runs were for 4 cuts of its faces together."]}}